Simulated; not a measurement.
{"formula": "PtIn6Ge2O9", "space_group": "Fm-3m", "property": "point defect", "of": {"defect": "Sn on In's site"}, "method": {"name": "DD-RSH-CAM supercell at one k-point, with the atoms held where r²SCAN left them after a search in PBEsol, and corrected for its size", "program": "VASP 6.6.1, with our DFT code for the band gap and the permittivities, and pydefect 0.10.1 for the correction", "known_error": "Seventeen donors' levels were 0.19 eV from measured ones on average, but the six deeper than 0.1 eV were 0.4 off and the worst 1.7."}, "notes": ["Charges from +1 to −1 were calculated, in a supercell of 72 atoms whose images lie 10.1 Å apart. There, at one mean-value k-point, away from Γ, VASP relaxed ten defect structures with PBEsol, and then, with r²SCAN, the best at each charge that the defect held. A relaxation stops, often at its first step in the second functional, once it is predicted to gain under 4 meV more in the first or 8 meV in the second, and that gain is counted. One that runs out of steps may have up to 50 meV left. The size correction (after Kumagai and Oba) uses a static permittivity of 18.4.", "The remaining notes are on the crystal's structure and ground state.", "The gap of an oxide of Zn, Cd, In or tetravalent Sn in r²SCAN is often half the real one."], "caution": "Some of these results are doubtful; see the notes after them.", "values": {"stable_charges": null, "transition_levels": null}, "structure": {"cell": {"a": 10.1}, "sites": [["Pt", "4a", 0, 0, 0], ["In", "24e", 0.2615, 0, 0], ["Ge", "8c", 0.25, 0.25, 0.25], ["O", "4b", 0.5, 0.5, 0.5], ["O", "32f", 0.3504, 0.3504, 0.3504]], "relaxed_in": "r²SCAN", "starting_structure": "a measured one from the Crystallography Open Database"}, "ground_state": {"method": "r²SCAN", "program": "our DFT code", "energy_above_hull_meV_per_atom": 0, "magnetic_order": "none"}, "notes_on_the_results": {"notes": ["VASP then ran DD-RSH-CAM on three of the defect's structures and on the perfect cell, with the atoms held. Those are the states that were stable in r²SCAN or might become so, and the hybrid hasn't tested any other charge. The valence-band top is the perfect cell's highest level, moved by r²SCAN's step from its k-point to the true top, and the gap of 2.8 eV is DD-RSH-CAM's by our DFT code. These values leave out spin–orbit coupling, which narrows the ground state's gap by 0.09 eV. DD-RSH-CAM's share of exact exchange falls from 100% at short range to 16% at long range, which is the inverse of the crystal's electronic permittivity, and is half way between at 0.4 Å. Where a band edge is made of d levels whose shell isn't full, DD-RSH-CAM's gap can be far too wide: by 1 to 3 eV in the monoxides from MnO to NiO (Liu et al., 2020, J. Phys.: Condens. Matter 32, 015502). In our tests it is 0.7 eV too wide in TiO₂, whose shell is empty, and in LiCoO₂, whose cobalt has no moment, it is 6.5 eV where HSE06 gives 4.2.", "Its levels in DD-RSH-CAM aren't settled, since at a charge of 0 a carrier has a wide orbital, which in so small a cell gains up to 0.3 eV too much by exchange with itself.", "Counting from the valence-band top, the study from r²SCAN's energies, in HSE06's gap of 2.5 eV, has (+1/0) not settled.", "These further numbers aren't settled. By DD-RSH-CAM's own states, at +1, 0 and −1, (+1/0) lies 0.16 eV below the conduction-band bottom. The energy of an electron in a wide orbital depends on the cell. At its one k-point, the perfect crystal's lowest empty level lies 0.73 eV above the conduction-band bottom, and the electron gains up to 0.28 eV by exchange with itself."]}, "run_times": {"this_property": ["Our DFT code, r²SCAN DFPT permittivity and Born charges with their ground state (18 atoms, 4×4×4 k-mesh, further k-points of its own for the field's response): 20 s on 16 vCPUs (AMD EPYC).", "Our DFT code, RPA@r²SCAN dielectric matrix at one q-point with its ground state (18 atoms, 4 k-points, 1,074 empty bands, 150 eV screening cutoff): 24 s on 16 vCPUs (AMD EPYC).", "Our DFT code, DD-RSH-CAM single point (18 atoms, 4×4×4 k-mesh): 41 s on 16 vCPUs (AMD EPYC).", "Our DFT code, DD-RSH-CAM's screened stand-in single point with band energies (18 atoms, 4×4×4 k-mesh, bands at 1 k-point): 53 s on 16 vCPUs (AMD EPYC).", "Our DFT code, r²SCAN single point (18 atoms, 4×4×4 k-mesh): 7 s on 4 vCPUs (AMD EPYC 9R45).", "Our DFT code, HSE06 single point with band energies (18 atoms, 4×4×4 k-mesh, bands at 1 k-point): 59 s on 16 vCPUs (AMD EPYC).", "Our DFT code, r²SCAN single point with band energies (18 atoms, 4×4×4 k-mesh, bands at 4 k-points): 13 s on 4 vCPUs (Intel Xeon Platinum 8259CL).", "Our DFT code, r²SCAN DFPT Γ-point phonons, permittivity and Born charges with their ground state (18 atoms, 4×4×4 k-mesh, further k-points of its own for the field's response): 40 s on 16 vCPUs (AMD EPYC).", "pydefect, finite-size charge corrections, 17 runs: 2 to 4 s each on 4 vCPUs, summing to 45 s.", "Its runs, timed or not, include those on the perfect crystal, and the semilocal search for the defect's structures."]}}